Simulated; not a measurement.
{"formula": "CdZnSe2", "space_group": "P3m1", "property": "dielectric response", "method": {"name": "r²SCAN perturbation theory for the field, and r²SCAN+rVV10 finite displacements for the vibrations, at 0 K", "program": "dft", "known_error": "In our tests against measurements, in r²SCAN, electronic permittivities of main-group and closed-shell compounds were typically 4% too high (65 crystals), and static ones under 20 were 4% off (85, mostly measured at room temperature)."}, "notes": ["In our tests on crystals that have gaps under 1.5 eV and no Pb or Bi, the electronic permittivity was up to 40% off.", "The indices and the reflectance, at normal incidence, hold well below the gap and above the vibrations, and the polarisability is by Clausius and Mossotti's relation. A single permittivity is a mean over directions, and the single index and the reflectance follow from the mean electronic permittivity. The principal indices are listed lowest first, and the birefringence is their spread.", "Tensors have x along a and y in the plane of a and b, and a Born tensor is that of the atom at its site's listed position, with a row for each direction of the field. An element's sites are numbered in the structure's order.", "The listed frequencies are harmonic, at Γ and transverse, with each degenerate set given once. Stability away from Γ wasn't calculated.", "The static permittivity is for a cell that keeps its shape, so it leaves out any part from a piezoelectric strain.", "The remaining notes are on the crystal's structure and ground state.", "The gap in r²SCAN+rVV10 is typically 20 to 30% too narrow, by our tests."], "caution": "Some of these results are doubtful; see the notes after them.", "structure": {"cell": {"a": 4.13, "c": 6.857}, "sites": [["Cd", "1a", 0, 0, 0], ["Zn", "1b", "1/3", "2/3", 0.492], ["Se", "1a", 0, 0, 0.3836], ["Se", "1b", "1/3", "2/3", 0.8476]], "relaxed_in": "r²SCAN+rVV10", "starting_structure": "a calculated one from the Open Quantum Materials Database"}, "values": {"static_permittivity": 9.55, "electronic_permittivity": 6.4, "ionic_permittivity": 3.15, "refractive_index": 2.53, "principal_refractive_indices": [2.515, 2.515, 2.561], "birefringence": 0.046, "reflectance_below_the_gap": 0.188, "electronic_polarisability_Å3_per_formula_unit": 15.5, "static_permittivity_tensor": [[9.47, 0, 0], [0, 9.47, 0], [0, 0, 9.7]], "electronic_permittivity_tensor": [[6.33, 0, 0], [0, 6.33, 0], [0, 0, 6.56]], "born_charges_e": [{"site": "Cd", "mean": 2.13, "tensor": [[2.04, 0, 0], [0, 2.04, 0], [0, 0, 2.31]]}, {"site": "Zn", "mean": 2.1, "tensor": [[2.11, 0, 0], [0, 2.11, 0], [0, 0, 2.1]]}, {"site": "Se1", "mean": -2.12, "tensor": [[-2.17, 0, 0], [0, -2.17, 0], [0, 0, -2.02]]}, {"site": "Se2", "mean": -2.12, "tensor": [[-1.98, 0, 0], [0, -1.98, 0], [0, 0, -2.39]]}], "infrared_active_frequencies_cm-1": [40, 151, 182, 183, 186, 213], "permittivity_that_each_adds": [0.03, 0.06, 1.49, 0.59, 0.7, 0.29], "other_optical_frequencies_cm-1": [], "highest_polar_longitudinal_frequency_cm-1": 240}, "ground_state": {"method": "r²SCAN+rVV10", "program": "dft", "energy_above_hull_meV_per_atom": 29, "magnetic_order": "none"}, "notes_on_the_results": {"notes": ["The least direct gap is only 1.22 eV in r²SCAN, whose gaps are usually too narrow, so the electronic permittivity and the figures that follow from it may be too large. In our tests r²SCAN's ε∞ was 7% above measurement in GaAs, but 29% in Cu₂O, whose band edge has d states.", "Of the 3.15 that the ions add to the mean permittivity, 1.49 comes from the vibration at 182 cm⁻¹ (kinetic energy 59% Se and 34% Cd), 0.70 from that at 186 cm⁻¹ (67% Se, 20% Cd and 13% Zn) and 0.59 from that at 183 cm⁻¹ (52% Se and 45% Zn). The polar vibrations' mean frequency, weighted by what each adds and taken over inverse squares, is 186 cm⁻¹. That leaves out those under 182 cm⁻¹, which together add only 0.08.", "The lowest optical vibration's kinetic energy is 42% Se, 29% Cd and 29% Zn, and the highest one's 63% Se and 37% Zn.", "The remaining notes are on the crystal's structure and ground state.", "Another structure of this formula, one built by analogy in space group I-42d, lies 25 meV per atom below the crystal."]}, "run_times": {"this_property": ["r²SCAN+rVV10 finite-difference Γ-point phonons with their ground state (4 atoms, 288 k-points): 17 s on 16 vCPUs (AMD EPYC).", "r²SCAN DFPT permittivity and Born charges with their ground state (4 atoms, 288 k-points, 1,125-point k-mesh for the density and further k-points of its own for the field's response): 1.7 min on 4 vCPUs (AMD EPYC).", "Together these used 11 vCPU-minutes."]}}